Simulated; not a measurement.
{"formula": "Ca3BrCl5", "space_group": "Cmmm", "property": "effective masses", "method": {"name": "r²SCAN+rVV10 without spin–orbit coupling or phonons, as the bare bands' conductivity masses, averaged over each edge's carriers at 300 K", "program": "The DFT code and BoltzTraP2 26.3.1", "known_error": "We have no test on bands as narrow as its holes', whose masses depend strongly on the functional, and whose real carriers often hop as small polarons, while in our tests the electrons' masses of 12 semiconductors were 8% off HSE06's."}, "notes": ["A carrier's mass is the harmonic mean over directions.", "The distance to the next band is the least at one k-point, among the states within 0.1 eV of the edge.", "A density-of-states mass gives the effective density of states at 300 K, and can lie under the conductivity mass where a band isn't parabolic.", "The remaining notes are on the crystal's structure and ground state.", "The gap of a halide in r²SCAN+rVV10 is typically 25 to 35% too narrow, by our tests."], "structure": {"cell": {"a": 8.967, "b": 27.645, "c": 4.177}, "sites": [["Ca", "2a", 0, 0, 0], ["Ca", "2c", 0.5, 0, 0.5], ["Ca", "4i", 0, 0.336, 0], ["Ca", "4j", 0, 0.174, 0.5], ["Br", "4i", 0, 0.103, 0], ["Cl", "4h", 0.1973, 0, 0.5], ["Cl", "4i", 0, 0.2368, 0], ["Cl", "4i", 0, 0.4351, 0], ["Cl", "8q", 0.1963, 0.3322, 0.5]], "relaxed_in": "r²SCAN+rVV10", "starting_structure": "a calculated one from the Alexandria database"}, "values": {"electron_mass_mₑ": 0.92, "electron_masses_by_direction_mₑ": {"along c": 0.62, "along b": 1.1, "along a": 1.4}, "electron_density_of_states_mass_mₑ": 0.93, "effective_density_of_conduction_states_at_300_K_per_cm3": 2.2e+19, "conduction_bottom_at": "Γ", "distance_to_the_next_conduction_band_eV": 0.08, "hole_mass_mₑ": 5.0, "hole_masses_by_direction_mₑ": {"along c": 3.8, "along a": 4.3, "along b": 10}, "hole_density_of_states_mass_mₑ": 3.4, "effective_density_of_valence_states_at_300_K_per_cm3": 1.5e+20, "valence_top_at": "Γ", "distance_to_the_next_valence_band_eV": 0.05}, "ground_state": {"method": "r²SCAN+rVV10", "program": "dft", "energy_above_hull_meV_per_atom": 16, "magnetic_order": "none"}, "run_times": {"this_property": ["r²SCAN+rVV10 single point with band energies, 5 runs (18 atoms, 18 k-points): from 11 s (bands at 28 k-points) to 38 s (bands at 320 k-points) on 16 vCPUs (AMD EPYC), summing to 2.0 min.", "BoltzTraP2, band interpolation and Boltzmann transport (18 atoms, 11 bands, 245 irreducible k-points): 3 s on 4 vCPUs (Intel Xeon).", "Together these used 32 vCPU-minutes."]}}